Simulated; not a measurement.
{"formula": "Ba3O(CO4)", "space_group": "I4/mcm", "property": "relaxed structure and formation energy", "method": {"name": "r²SCAN", "program": "dft", "known_error": "On oxides and halides in our tests, it missed measured formation enthalpies by 0.07 eV per atom and volumes by 1% on average. Its competing phases and elements may have used any of our builds. Put on one zero, their energies agreed within 0.13 meV per atom in nine of ten, but about one magnetic run in fifty ended in another state."}, "notes": ["A learned potential took the relaxation's first steps, and DFT finished it. No distortion of lower symmetry was looked for, except any that an order of spins or orbitals brings, so the crystal may be unstable against one.", "The hull is built from a list of measured and predicted phases of these elements, in the same method. Most of those were relaxed by a learned potential and then loosely by DFT, which in a few left the potential's cell as it was.", "A label such as Ba1 counts that element's sites, in the structure's order.", "The formation energy is relative to bcc Ba, graphite and O₂ molecules.", "Our list of phases has no other structure of this formula, so none was compared.", "The gap in r²SCAN is typically 20 to 30% too narrow, by our tests."], "structure": {"cell": {"a": 7.259, "c": 10.525}, "sites": [["Ba", "4a", 0, 0, 0.25], ["Ba", "8h", 0.1813, 0.6813, 0], ["C", "4b", 0, 0.5, 0.25], ["O", "4c", 0, 0, 0], ["O", "16l", 0.1122, 0.6122, 0.3282]], "relaxed_in": "r²SCAN", "before_relaxation": {"source": "a calculated one from the Alexandria database", "space_group": "I4/mcm", "cell": {"a": 7.356, "c": 10.663}, "sites": [["Ba", "4a", 0, 0, 0.25], ["Ba", "8h", 0.1806, 0.6806, 0], ["C", "4b", 0, 0.5, 0.25], ["O", "4c", 0, 0, 0], ["O", "16l", 0.1117, 0.6117, 0.3283]]}}, "values": {"formation_energy_eV_per_atom": -2.531, "energy_above_hull_meV_per_atom": 57, "cohesive_energy_eV_per_atom": 5.63, "band_gap_eV": 4.26, "gap_is_direct": true, "least_direct_gap_eV": 4.26, "density_g_per_cm3": 6.04, "volume_Å3_per_atom": 15.41, "magnetic_order": "none", "dimensions_of_bonding": 3, "is_polar": false, "nearest_neighbours_Å": {"C–O": 1.42, "Ba–O": 2.63}, "neighbours": {"Ba1": "10 O (2 at 2.63 and 8 at 3.04 Å, the nearest two 180° apart)", "Ba2": "8 O (2 at 2.66, 2 at 2.79 and 4 at 2.84 Å) [2 more O at 3.53 Å]", "C": "4 O at 1.42 Å", "O1": "6 Ba (2 at 2.63 and 4 at 2.66 Å)", "O2": "1 C at 1.42 Å and 5 Ba (1 at 2.79, 2 at 2.84 and 2 at 3.04 Å)"}, "shortest_distances_of_other_pairs_Å": {"Ba–Ba": 3.72}, "lowest_mixture_of_other_formulas": [{"formula": "BaCO3", "space_group": "Pnma", "share_of_atoms": 0.556, "formation_energy_eV_per_atom": -2.45, "structure_is_from": "the Materials Project"}, {"formula": "BaO", "space_group": "Fm-3m", "share_of_atoms": 0.444, "formation_energy_eV_per_atom": -2.759, "structure_is_from": "the Materials Project"}], "energy_above_that_mixture_meV_per_atom": 57}, "notes_on_the_results": {"notes": ["Through its 10 O, Ba1 shares faces with 8 Ba, edges with 4 Ba and 4 C, and corners with 10 Ba. Through its 8 O, Ba2 shares faces with 9 Ba, edges with 2 C, and corners with 6 Ba and 2 C. Through its 4 O, C shares edges with 8 Ba, and corners with 4 Ba.", "No moments survive from a start with parallel spins.", "The band gap is direct, at Γ."]}, "run_times": {"relaxation_and_ground_state": ["The learned potential PET-MAD, first guess at the structure, which DFT may not use (18 atoms): 13 s on 4 vCPUs (AMD EPYC).", "r²SCAN single point, 2 runs (18 atoms): 11 s (5×5×5 k-mesh) and 15 s (75 k-points, spin-polarised) on 4 vCPUs (AMD EPYC).", "r²SCAN relaxation (18 atoms, 75 k-points, 5 steps): 9 s on 16 vCPUs (AMD EPYC).", "r²SCAN single point with band energies (18 atoms, 75 k-points, bands at 42 k-points): 9 s on 16 vCPUs (AMD EPYC).", "r²SCAN single point with band energies (18 atoms, 75 k-points, bands at 3 k-points): 10 s on 4 vCPUs (AMD EPYC).", "Together these used 8.1 vCPU-minutes."]}}